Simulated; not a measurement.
{"formula": "Sr2CuAuP2", "space_group": "P-6m2", "property": "plasma frequency and Fermi velocity", "method": {"name": "r²SCAN", "program": "The DFT code and BoltzTraP2 26.3.1", "known_error": "In our tests on 28 metals, its plasma frequencies missed the measured ones by 13% in the median and were mostly too high, most of all in the magnets Fe and FeSn, at 1.7 and 2.6 times the measured."}, "notes": ["BoltzTraP2 interpolated the bands from 312 irreducible k-points. The sums over the Fermi surface are at 300 K, without spin–orbit coupling. The plasma frequency is Drude's, unscreened. All electrons are taken to have one mean free path λ, which isn't calculated. Correlations that make electrons heavier are left out."], "caution": "Some of these results are doubtful; see the notes after them.", "values": {"plasma_frequency_eV": 1.13, "rms_fermi_velocity_1e5_m_per_s": 3.14, "resistivity_times_mean_free_path_1e-16_ohm_m2": 143, "lowest_plasma_frequency_eV": 0.38, "highest_plasma_frequency_eV": 1.36, "resistivity_times_mean_free_path_along_best_axis_1e-16_ohm_m2": 103, "resistivity_times_mean_free_path_along_worst_axis_1e-16_ohm_m2": 634}, "structure": {"cell": {"a": 4.235, "c": 8.511}, "sites": [["Sr", "2g", 0, 0, 0.2459], ["Cu", "1c", "1/3", "2/3", 0], ["Au", "1f", "2/3", "1/3", 0.5], ["P", "1d", "1/3", "2/3", 0.5], ["P", "1e", "2/3", "1/3", 0]], "relaxed_in": "r²SCAN", "starting_structure": "a calculated one from the Open Quantum Materials Database"}, "ground_state": {"method": "r²SCAN", "program": "dft", "energy_above_hull_meV_per_atom": 21, "magnetic_order": "none"}, "notes_on_the_results": {"notes": ["The plasma frequency is 1.36 eV in the ab plane and 0.38 along c, with a root mean square of 1.13. On their own k-mesh, these sums have 0.11 states per eV and atom at the Fermi level.", "The resistivity times λ is 103 × 10⁻¹⁶ Ω m² in the ab plane and 634 along c, with a harmonic mean of 143.", "In this method it has few carriers, whose number rests on a slight overlap of the bands, so these figures are only rough."]}, "run_times": {"this_property": ["r²SCAN single point with band energies, 2 runs (6 atoms, 405 k-points): 19 s (bands at 64 k-points) and 19 s (bands at 150 k-points) on 4 vCPUs (AMD EPYC).", "r²SCAN single point with band energies, 3 runs (6 atoms, 405 k-points): from 10 s to 10 s (both of those: bands at 320 k-points) on 16 vCPUs (AMD EPYC), summing to 30 s.", "BoltzTraP2, band interpolation and Boltzmann transport, 3 runs (6 atoms, 4 bands): from 5 s (64 irreducible k-points) to 5 s (312 irreducible k-points) on 4 vCPUs (AMD EPYC), summing to 15 s.", "Together these used 12 vCPU-minutes."]}}